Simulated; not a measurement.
{"formula": "Sc3Co2Ni7", "space_group": "R-3m", "property": "magnetic moments under pressure", "method": {"name": "r²SCAN, from cells of slightly less and more volume with the shape and atoms relaxed, at 0 K", "program": "dft", "known_error": "In our tests of r²SCAN on three strongly magnetic metals, the net moment's fall with pressure was within 12% of the measured one in two of them, but three times too small in YFe₂, and in 29 crystals whose d ln m/d ln V was 1 or more, another meta-GGA found no magnetic order in half, and typically differed by a factor of two in the rest."}, "notes": ["The remaining notes are on the crystal's structure and ground state.", "r²SCAN puts the magnetic metals Cr, Fe and Co too low in energy beside many of their compounds, so one that has been made can seem unstable, most of all where that element is among its competing phases.", "r²SCAN can give a metal moments that are too large, or that the real one lacks, and can choose the wrong order."], "caution": "Some of these results are doubtful; see the notes after them.", "structure": {"cell": {"a": 4.777, "c": 23.626}, "sites": [["Sc", "3a", 0, 0, 0], ["Sc", "6c", 0, 0, 0.1388], ["Co", "6c", 0, 0, 0.3334], ["Ni", "3b", 0, 0, 0.5], ["Ni", "18h", 0.1657, 0.8343, 0.2504]], "relaxed_in": "r²SCAN", "starting_structure": "a calculated one from the Alexandria database"}, "values": {"log_moment_slope_with_log_volume": 1.26, "hydrostatic_bulk_modulus_GPa": 163}, "ground_state": {"method": "r²SCAN", "program": "dft", "energy_above_hull_meV_per_atom": 41, "magnetic_order": "ferromagnetic"}, "notes_on_the_results": {"notes": ["Those differ slightly, which adds to the error of any difference between the runs, and can by itself fail a check.", "With 2% less and more volume (steps of 0.02 in ln V), and the shape and atoms relaxed, in the same magnetic order, the pressure changes by +3.41 and −3.11 GPa, which is a bulk modulus of 163 GPa. Each 1% of volume changes a by 0.34% and c by 0.31%.", "The integral of the spin density's size, which is 0.62 μB per atom, changes by −2.48% when squeezed and by +2.55% when stretched, so d ln m/d ln V is 1.26. The net moment changes by −0.065 and +0.073 μB per formula unit.", "Its elastic constants didn't settle whether the structure is mechanically stable, and these results are for it with its symmetry kept."]}, "run_times": {"this_property": ["r²SCAN relaxation in a fixed cell, 3 runs (12 atoms, 784 k-points, spin-polarised): from 66 s (3 steps) to 2.0 min (4 steps) on 16 vCPUs (Intel Xeon), summing to 4.8 min.", "r²SCAN relaxation in a fixed cell, 2 runs (12 atoms, 784 k-points, spin-polarised): 1.8 min (2 steps) and 3.7 min (4 steps) on 16 vCPUs (Intel Xeon).", "Together these used 2.7 vCPU-hours."]}}